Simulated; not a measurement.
{"formula": "Sr2ZnSi2O7", "space_group": "P-42_1m", "property": "dielectric response", "method": {"name": "r²SCAN perturbation theory, at 0 K", "program": "dft", "known_error": "In our tests against measurements, in r²SCAN, electronic permittivities of main-group and closed-shell compounds were typically 4% too high (65 crystals), and static ones under 20 were 4% off (85, mostly measured at room temperature)."}, "notes": ["The indices and the reflectance, at normal incidence, hold well below the gap and above the vibrations, and the polarisability is by Clausius and Mossotti's relation. A single permittivity is a mean over directions, and the single index and the reflectance follow from the mean electronic permittivity. The principal indices are listed lowest first, and the birefringence is their spread.", "Tensors have x along a and y in the plane of a and b, and a Born tensor is that of the atom at its site's listed position, with a row for each direction of the field. An element's sites are numbered in the structure's order.", "The listed frequencies are harmonic, at Γ and transverse, with each degenerate set given once. Stability away from Γ wasn't calculated.", "The static permittivity is for a cell that keeps its shape, so it leaves out any part from a piezoelectric strain.", "The remaining notes are on the crystal's structure and ground state.", "The gap in r²SCAN is typically 20 to 30% too narrow, by our tests."], "values": {"static_permittivity": 8.17, "electronic_permittivity": 2.83, "ionic_permittivity": 5.33, "refractive_index": 1.68, "principal_refractive_indices": [1.677, 1.687, 1.687], "birefringence": 0.01, "reflectance_below_the_gap": 0.065, "electronic_polarisability_Å3_per_formula_unit": 15.0, "static_permittivity_tensor": [[8.81, 0, 0], [0, 8.81, 0], [0, 0, 6.88]], "electronic_permittivity_tensor": [[2.85, 0, 0], [0, 2.85, 0], [0, 0, 2.81]], "born_charges_e": [{"site": "Sr", "mean": 2.46, "tensor": [[2.39, 0.23, -0.11], [0.23, 2.39, -0.11], [-0.08, -0.08, 2.59]]}, {"site": "Zn", "mean": 2.03, "tensor": [[2.27, 0.01, 0], [-0.01, 2.27, 0], [0, 0, 1.55]]}, {"site": "Si", "mean": 2.91, "tensor": [[2.92, 0.02, -0.03], [0.02, 2.92, -0.03], [0, 0, 2.88]]}, {"site": "O1", "mean": -1.95, "tensor": [[-2.14, 0.79, 0], [0.79, -2.14, 0], [0, 0, -1.56]]}, {"site": "O2", "mean": -1.77, "tensor": [[-1.54, -0.1, -0.04], [-0.1, -1.54, -0.04], [0, 0, -2.24]]}, {"site": "O3", "mean": -1.82, "tensor": [[-1.67, -0.23, 0.06], [-0.28, -2.17, -0.12], [0.07, 0.01, -1.61]]}], "infrared_active_frequencies_cm-1": [85, 122, 129, 143, 148, 178, 183, 197, 208, 225, 258, 264, 314, 330, 354, 443, 464, 474, 527, 569, 588, 663, 828, 897, 900, 971, 998, 1008], "permittivity_that_each_adds": [0.1, 0.27, 0.91, 0.54, 0.27, 0.13, 0.16, 0.06, 0.74, 0.68, 0.23, 0.01, 0.03, 0.05, 0.0, 0.46, 0.02, 0.09, 0.0, 0.0, 0.09, 0.01, 0.09, 0.01, 0.19, 0.04, 0.13, 0.02], "other_optical_frequencies_cm-1": [74, 103, 115, 129, 154, 158, 173, 204, 247, 252, 268, 303, 414, 443, 444, 471, 478, 593, 647, 898, 899, 977, 1001], "highest_polar_longitudinal_frequency_cm-1": 1072}, "measured": ["The measured static permittivity is 8.5, by microwave measurement, on a polycrystal (Joseph et al., International Journal of Applied Ceramic Technology, 2011).", "A static permittivity can change greatly with temperature where a phonon is soft.", "Measured: highest zone-centre phonon 1007 cm⁻¹ (powder, FT-IR absorption in KBr discs).", "Measured: static permittivity 8.4 (polycrystal, microwave measurement)."], "structure": {"cell": {"a": 8.002, "c": 5.169}, "sites": [["Sr", "4e", 0.1655, 0.6655, 0.4931], ["Zn", "2a", 0, 0, 0], ["Si", "4e", 0.3613, 0.8613, 0.0529], ["O", "2c", 0, 0.5, 0.8393], ["O", "4e", 0.3603, 0.8603, 0.7432], ["O", "8f", 0.0799, 0.1903, 0.8012]], "relaxed_in": "r²SCAN", "starting_structure": "a calculated one from the Materials Project"}, "ground_state": {"method": "r²SCAN", "program": "dft", "energy_above_hull_meV_per_atom": 0, "magnetic_order": "none"}, "notes_on_the_results": {"notes": ["Of the 5.33 that the ions add to the mean permittivity, 0.91 comes from the vibration at 129 cm⁻¹ (kinetic energy 60% Sr, 18% O and 14% Zn), 0.74 from that at 208 cm⁻¹ (47% Sr, 42% O and 10% Si) and 0.68 from that at 225 cm⁻¹ (46% Sr, 33% O and 14% Si). The lowest vibration that adds 0.1 or more is at 122 cm⁻¹ (68% Sr, 18% Zn and 12% O), and adds 0.27. The polar vibrations' mean frequency, weighted by what each adds and taken over inverse squares, is 180 cm⁻¹. That leaves out those under 122 cm⁻¹, which together add only 0.10.", "The lowest optical vibration's kinetic energy is 90% Sr, and the highest one's 73% O and 27% Si."]}, "run_times": {"this_property": ["r²SCAN DFPT Γ-point phonons, permittivity and Born charges with their ground state (24 atoms, 24 k-points, further k-points of its own for the field's response): 2.5 min on 4 vCPUs (Intel Xeon 6975P-C)."]}}